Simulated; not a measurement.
{"formula": "Tl2PdBr3Cl", "space_group": "Amm2", "property": "orbital make-up of the electronic states", "method": {"name": "r²SCAN+rVV10, with Löwdin's projections of the states", "program": "our DFT code", "known_error": "In our tests on 61 crystals, our DFT code and VASP agreed within 0.05 eV on a centre and 1 point on a share nine times in ten, but another choice of orbitals often changes a share by 10 to 60% of itself, and typically moves a centre by 0.1 eV, or by 0.3 for an early metal's d and 0.7 for a metal's p."}, "notes": ["Our DFT code projects the states on free atoms' orbitals, made orthogonal by Löwdin's method, and our own script averages over energy, so counts and shares are approximate.", "A shell's centre is the mean energy of the middle 80% of its filled states, over all its element's atoms, and its marks are the means around their 10% and 90% points. Its count includes its share of the bonds, so a formally empty shell has one too.", "The shares of the highest filled and the lowest empty state are means over any states that are degenerate with them. Those within 0.3 eV can differ, since a flatter band nearby can outweigh that state.", "The rest of the states lies in shells that aren't named, such as most elements' outer s, or in no orbital, as between the atoms. Most metals' empty p shells aren't projected on, so their neighbours' counts and shares take in part of that weight.", "These states are calculated without spin–orbit coupling, which would split Br 4p and Tl 6p."], "caution": "The crystal's structure or ground state is in some doubt; see the notes after the results.", "structure": {"cell": {"a": 4.228, "b": 10.113, "c": 10.563}, "sites": [["Tl", "4d", 0, 0.2413, 0], ["Pd", "2b", 0.5, 0, 0.2501], ["Br", "2b", 0.5, 0, 0.4808], ["Br", "4e", 0.5, 0.2428, 0.2498], ["Cl", "2b", 0.5, 0, 0.0296]], "relaxed_in": "r²SCAN+rVV10", "starting_structure": "a calculated one from the Open Quantum Materials Database"}, "values": {"filled_shells": {"Tl 6s": {"electrons_per_atom": 2.0, "centre_eV": -3.82, "lower_mark_eV": -5.4, "upper_mark_eV": -0.9}, "Tl 6p": {"electrons_per_atom": 0.8, "centre_eV": null, "lower_mark_eV": null, "upper_mark_eV": -1.2}, "Pd 4d": {"electrons_per_atom": 8.9, "centre_eV": -2.14, "lower_mark_eV": -4.6, "upper_mark_eV": -0.7}, "Br 4p": {"electrons_per_atom": 5.3, "centre_eV": -2.55, "lower_mark_eV": -4.7, "upper_mark_eV": -0.9}, "Cl 3p": {"electrons_per_atom": 5.4, "centre_eV": -3.13, "lower_mark_eV": -5.0, "upper_mark_eV": -1.2}}, "shares_within_0.3_eV_of_the_valence_band_top_percent": {"Br 4p": 42, "Tl 6s": 26, "Pd 4d": 20, "Cl 3p": 9, "Tl 6p": 2, "the rest": 1}, "shares_within_0.3_eV_of_the_conduction_band_bottom_percent": {"Pd 4d": 43, "Br 4p": 34, "Cl 3p": 10, "Tl 6p": 6, "the rest": 7}, "shares_of_the_highest_filled_state_percent": {"Br 4p": 43, "Tl 6s": 29, "Pd 4d": 17, "Cl 3p": 10}, "shares_of_the_lowest_empty_state_percent": {"Pd 4d": 44, "Br 4p": 29, "Tl 6p": 10, "Cl 3p": 8, "the rest": 9}}, "ground_state": {"method": "r²SCAN+rVV10", "program": "our DFT code", "energy_above_hull_meV_per_atom": 11, "magnetic_order": "none"}, "notes_on_the_results": {"notes": ["Part of Tl 6p lies far down, among the s bands, which pull its lower mark down to −15.1 eV, and can pull its centre too, which comes out at −4.95 eV, so neither is given as a value.", "Energies are from the valence-band top, and states are counted down to −12 eV, or −17 for Tl 6s, Tl 6p, Br 4p and Cl 3p. A shell may have gaps between its marks, so its centre is a mean and needn't be a level. Weight in a distant band can pull a mark far out, and the centre too.", "The remaining notes are on the crystal's structure and ground state.", "In our tests on compounds of Rh, Ir, Pd, Pt or Au with oxygen or a halogen, so narrow a gap in r²SCAN+rVV10 was typically 45 to 65% narrower than HSE06's, which may itself be too wide."]}, "run_times": {"this_property": ["Our DFT code, r²SCAN+rVV10 single point with density of states (7 atoms, 112 k-points, 832-point k-mesh for the density of states): 47 s on 16 vCPUs (Intel Xeon)."]}}